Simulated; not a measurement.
{"formula": "Na3Li3MgCl8", "space_group": "R-3m", "property": "spin–orbit splittings at the band edges", "method": {"name": "r²SCAN with spin–orbit coupling", "program": "dft", "known_error": "In our tests on 11 semiconductors with no atom heavier than tellurium, r²SCAN's split-off energies were typically 5% under the measured ones (in Carrier and Wei, arXiv:cond-mat/0403409), while its gaps are usually too narrow, and its spin splittings have had only one test against measurement (Sakano et al., arXiv:1205.3005)."}, "notes": ["The bands, and so the gap, were made self-consistent with spin–orbit coupling, with no atom moved.", "The crystal has an inversion, which with time reversal keeps every level twofold, so no band's spins are split.", "The remaining notes are on the crystal's structure and ground state.", "The gap of a halide in r²SCAN is typically 25 to 35% too narrow, by our tests."], "caution": "Some of these results are doubtful; see the notes after them.", "structure": {"cell": {"a": 7.467, "c": 19.074}, "sites": [["Na", "9d", 0.5, 0, 0.5], ["Li", "9e", 0.5, 0, 0], ["Mg", "3a", 0, 0, 0], ["Cl", "6c", 0, 0, 0.2571], ["Cl", "18h", 0.1612, 0.8388, 0.0736]], "relaxed_in": "r²SCAN", "starting_structure": "a calculated one from the Alexandria database"}, "values": {"r²SCAN_gap_without_the_coupling_eV": 6.39, "r²SCAN_gap_with_the_coupling_eV": 6.35, "valence_top_at": "Γ", "conduction_bottom_at": "Γ", "valence_spin_splitting_meV": 0, "valence_spin_splitting_coefficient_α_eV_Å": 0, "conduction_spin_splitting_meV": 0, "conduction_spin_splitting_coefficient_α_eV_Å": 0}, "ground_state": {"method": "r²SCAN", "program": "dft", "energy_above_hull_meV_per_atom": 8, "magnetic_order": "none"}, "notes_on_the_results": {"notes": ["Without the coupling, the valence edge at Γ has three levels within 116 meV. With it, the second pair of levels there lies 52 meV lower than the first, and the third 192 meV lower. The closest fit to one threefold level has a split-off energy of 127 meV. That doesn't count as a value, since without the coupling another level lies only 137 meV beyond them, and may be among those pairs.", "Without the coupling, the conduction edge isn't a threefold level that lies clear of the other bands, so it gets no split-off energy."]}, "run_times": {"this_property": ["r²SCAN+SOC single point with band energies (15 atoms, 3×3×3 k-mesh, with a search for the band edges over many further k-points): 10 s on 16 vCPUs (AMD EPYC)."]}}